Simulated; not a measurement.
{"step": "CH3OH* → CH3* + OH*", "covered_by": "acac*, 3 in the cell, or 1.7 a nm²", "abbreviations": {"acac": "acetylacetonate, C5H7O2"}, "face": "Rh(211)", "about": "Part of a network of reactions for the thermal atomic layer deposition of Rh on itself. The slab was cut from the crystal at rev-vdW-DF2's lattice (a = 3.811 Å), and is 8.4 Å thick, with its lowest 50% of atoms held. It has (111) terraces three atoms wide, between (100) steps. In rev-vdW-DF2's tests of this slab with Cl, CO and an adatom, a finer k-mesh than the energies' moved an energy of adsorption by up to 0.02 eV (1.3%), a wider cell (where the site was the same) by 0.006 eV (0.4%), and more held layers by 0.03 eV (1.7%), where the percentages are of those energies' mean size. The clean slab has no moment in rev-vdW-DF2, but r²SCAN+rVV10 has a magnetic state that is 2 meV an atom lower, which isn't used.", "method": "Plane-wave PAW DFT in our DFT code. rev-vdW-DF2 made the structures and vibrations, from starts that learned potentials proposed, and r²SCAN+rVV10, optB88-vdW and RPBE are single points on those structures. optB88-vdW is close kin to rev-vdW-DF2, so their agreement shows little. RPBE has no dispersion, so it binds large fragments too weakly, to the slab and to each other. A star marks what is adsorbed. Energies are electronic, with no zero-point energy unless they say so. PET-MAD ran with D3 dispersion. The slab is Rh120, with its lowest 60 atoms held, in a cell of 1.78 nm² by 25 Å, with a dipole correction. Its k-mesh is 2×2 shifted for structures and 2×2 shifted for energies, which are extrapolated from a Gaussian smearing of 0.2 eV. Each energy had a search for lower electronic states. rev-vdW-DF2's also tested for a magnet, and the other methods have spin only where it found one. In a bond or a structure the slab's atoms are marked (s) and the layer's (l), and z is from the slab's highest atom under the layer alone. Atoms count as bonded within 1.22 times the sum of their covalent radii plus 0.1 Å, and hollows of different stacking aren't told apart. Wavenumbers are with the slab held still, so by the reduced mass the stretch of a bond to one of its atoms is too low, by up to about half where that atom is much the lighter. The layer is held still too, so the stretch of a heavy atom's bond to one of its light atoms can be several times too low. The layer's copies are spectators, and whatever the equation names is added to them. Every structure has that same count, which stay whole on the slab but are arranged anew, and its energy is taken against the layer alone, as its own search arranged it, which needn't be the lowest way. What is added can squeeze the spectators into the rest of a small cell, which can cost more than on a wide face at this coverage. Only a metal atom that is added, bare or in a complex, may bond to spectators, and not if one of its ligands is their like. Any other bond to one counts as another species, and so as another step. Whether such a layer would form, or last at a process's temperature, isn't tested here. Each reactant and product is at its lowest found, in a cell of its own with the whole layer.", "the_layer_alone_in_rev-vdW-DF2": {"copies_by_their_bonds": {"C to 1 Rh (×2); O to 1 Rh (×2)": 2, "C to 1 Rh (×3); O to 1 Rh (×2)": 1}}, "search": "The learned potential PET-MAD began 18 scans and 40 guesses with the bonds half made, tried tops in 112 further arrangements of the spectators, and refined the lowest. DFT tried 2 of its lowest paths, and a lower one may exist. Moves between sites, of the spectators too, are taken to be faster than the step.", "known_errors": ["Against 15 barriers of small molecules on Ru, Rh, Ir and NiAl, derived from measurements (three are those of functionals that match molecular beams, one of them RPBE), the mean absolute error was 0.41 eV (46% of the mean size) in rev-vdW-DF2, 0.50 (55%) in r²SCAN+rVV10, 0.35 (39%) in optB88-vdW and 0.16 (18%) in RPBE. On average rev-vdW-DF2 put the 7 from the gas 0.56 eV (77%) too low, the 5 splittings on the surface 0.29 eV (31%) too low and the 3 recombinations 0.28 eV (22%) too high. In rev-vdW-DF2, 29 differences between them of over 0.2 eV (0.87 on average) were 58% off, and 86% had the right sign. So rev-vdW-DF2 missed our pass mark (0.2 eV and 25%, with differences under 50% off and 85% right in sign). RPBE met it. Trends between faces are barely tested. No measured case had a halogen, a precursor or a large ligand, or was on Mo or a silicide.", "That check is of clean faces. Among spectators only two values were checked, water's binding among O on Ru and CO's barrier to burning among O on Rh (with 0.44 of a layer, against the measured 0.5), and the mean absolute error was 0.18 eV (20% of the mean size) in rev-vdW-DF2, 0.33 (37%) in r²SCAN+rVV10, 0.18 (21%) in optB88-vdW and 0.27 (30%) in RPBE. These are too few for a pass.", "A lower arrangement may exist. A fragment that is no step's reactant has seldom had such a start.", "Of 161 random states and tops on covered faces, a search twice as long from another seed found one lower by over 0.1 eV for 29 (18%), by 1.12 eV at most, and only a higher one for 25. It found one for 1 of the 2 that had none.", "In 14 random cases with no spin in the narrower cells, VASP's r²SCAN+rVV10 gave the saddles' heights over their two ends within 0.008 eV of this program's on average (1.0% of their mean size), and 0.04 eV at worst."], "outcome": "The top is a saddle that was converged on DFT's forces, with a negative curvature along its mode. DFT relaxations from its two sides gave the structures before and after it. Those could stop at 0.05 eV/Å, so either may be a shelf and no true minimum.", "top_above_the_reactants_eV": {"covered": {"rev-vdW-DF2": 1.63, "r²SCAN+rVV10": 1.68, "optB88-vdW": 1.64, "RPBE": 1.79, "range": "0.16 eV, 9% of their mean size (0.05 eV without RPBE)"}, "clean": {"rev-vdW-DF2": 1.37, "r²SCAN+rVV10": 1.45, "optB88-vdW": 1.34, "RPBE": 1.6}}, "top_above_the_free_molecule_eV": {"covered": {"rev-vdW-DF2": 0.56, "r²SCAN+rVV10": 0.46, "optB88-vdW": 0.52, "RPBE": 1.42, "range": "0.96 eV, 130% of their mean size (0.10 eV without RPBE)", "signs": "agree"}, "clean": {"rev-vdW-DF2": 0.55, "r²SCAN+rVV10": 0.47, "optB88-vdW": 0.48, "RPBE": 1.39}}, "top_above_the_products_eV": {"covered": {"rev-vdW-DF2": 2.25, "r²SCAN+rVV10": 2.47, "optB88-vdW": 2.21, "RPBE": 2.29, "range": "0.26 eV, 11% of their mean size (0.26 eV without RPBE)"}, "clean": {"rev-vdW-DF2": 2.27, "r²SCAN+rVV10": 2.5, "optB88-vdW": 2.19, "RPBE": 2.39}}, "reaction_energy_eV": {"covered": {"rev-vdW-DF2": -0.63, "r²SCAN+rVV10": -0.79, "optB88-vdW": -0.58, "RPBE": -0.5, "range": "0.29 eV, 46% of their mean size (0.21 eV without RPBE)", "signs": "agree"}, "clean": {"rev-vdW-DF2": -0.9, "r²SCAN+rVV10": -1.05, "optB88-vdW": -0.85, "RPBE": -0.79}}, "rise_of_the_top_from_the_clean_face_eV": {"rev-vdW-DF2": 0.01, "r²SCAN+rVV10": 0.0, "optB88-vdW": 0.04, "RPBE": 0.03, "range": "0.04 eV, of values near zero (0.04 eV without RPBE)", "signs": "too near zero to tell"}, "rates": {"about": "By transition-state theory, at kT/h over the highest in free energy of the top and the two sides, with no tunnelling, diffusion or count of equivalent paths. Where two fragments meet, a constant is per site, and is to be multiplied by both coverages. The adsorbate's atoms vibrate harmonically on a rigid slab, with imaginary modes and those under 50 cm⁻¹ raised to that, which understates the entropy of what is loosely bound. They leave out the layer's own vibrations and the entropy of its arrangements.", "°C": [200, 300, 400], "forward": {"rev-vdW-DF2_zero_point_change_to_the_top_eV": -0.13, "rev-vdW-DF2_prefactor_over_the_top_at_300_°C_per_s": "4.8e+12", "log10_rate_constant_per_s": {"rev-vdW-DF2": [-3.4, -0.5, 1.5], "r²SCAN+rVV10": [-4.0, -1.0, 1.1], "optB88-vdW": [-3.4, -0.6, 1.5], "RPBE": [-5.1, -1.9, 0.3], "range": [1.7, 1.4, 1.2], "range_without_RPBE": [0.6, 0.5, 0.4]}}, "backward": {"rev-vdW-DF2_zero_point_change_to_the_top_eV": 0.02, "rev-vdW-DF2_prefactor_over_the_top_at_300_°C_per_s": "1.0e+13", "log10_rate_constant_per_s": {"rev-vdW-DF2": [-11.2, -7.0, -4.0], "r²SCAN+rVV10": [-13.6, -8.9, -5.6], "optB88-vdW": [-10.8, -6.6, -3.7], "RPBE": [-11.7, -7.3, -4.3], "range": [2.8, 2.3, 1.9], "range_without_RPBE": [2.8, 2.3, 1.9]}}, "from_the_gas": {"about": "Of an ideal gas that is trapped at every collision, and then either leaves or takes this step, on 15 sites a nm². It assumes a free way to where the path begins, which may be a ready hole in the layer, so the real chance may be orders of magnitude lower.", "collisions_per_site_and_s_at_10_Pa": [14000.0, 13000.0, 12000.0], "log10_chance_per_collision_if_the_way_in_is_free": {"rev-vdW-DF2": [-9.4, -8.3, -7.5], "r²SCAN+rVV10": [-8.3, -7.5, -6.8], "optB88-vdW": [-9.0, -8.0, -7.2], "RPBE": [-18.6, -15.9, -14.0], "range": [10.3, 8.4, 7.2], "range_without_RPBE": [1.1, 0.8, 0.7]}}}, "in_rev-vdW-DF2": {"apart": {"CH3OH*": "O to 1 Rh", "CH3*": "C to 2 Rh; H to 1 Rh", "OH*": "O to 2 Rh"}, "along_the_path": {"before": {"eV_against_the_top_on_the_structures_mesh": -1.62, "parting_C1–O5_Å": 1.44, "bonded": "O to 1 Rh"}, "top": {"eV_against_the_top_on_the_structures_mesh": 0.0, "parting_C1–O5_Å": 1.89, "bonded": "C to 1 Rh; O to 1 Rh"}, "after": {"eV_against_the_top_on_the_structures_mesh": -1.62, "parting_C1–O5_Å": 3.06, "bonded": "C to 2 Rh; H to 1 Rh; O to 2 Rh"}}, "at_the_top": {"bonds_to_the_slab_Å": {"C1–Rh(s)": [2.23], "O5–Rh(s)": [2.06]}, "own_bonds_Å": {"C1–H2": 1.09, "C1–H3": 1.13, "C1–H4": 1.09, "O5–H6": 0.99}, "bader_charge_e": -0.12, "bader_charges_e": {"C1": 0.01, "H2": 0.06, "H3": 0.06, "H4": 0.06, "O5": -0.88, "H6": 0.57}, "work_function_eV": {"the_layer_alone": 4.52, "with_it": 4.43}, "wavenumbers_cm-1": "533i 78 118 132 270 284 425 732 771 850 969 1163 1316 1370 2545 3031 3115 3448", "to_the_nearest_spectators_Å": ["H6–O(l) 2.02", "H3–H(l) 2.62", "H2–H(l) 3.67"], "structure_Å": "C1 0.00 0.00 1.87; H2 -0.30 0.95 2.33; H3 0.73 0.16 1.01; H4 0.40 -0.73 2.57; O5 -1.73 -0.77 1.97; H6 -1.48 -1.70 2.17; Rh(s) -1.13 -0.50 0.01; O(l) -0.55 -3.49 2.06; H(l) 3.04 -0.39 2.12; H(l) 1.78 3.95 2.71"}}, "notes": ["Some of the clean face's values are from a cell of another width."], "run_times": ["a search for a fragment's layers with the learned potential PET-MAD (260 atoms): 11,988 s on 16 vCPUs (AMD EPYC).", "anneals by molecular dynamics, and relaxations with a learned potential, and not DFT (162 atoms): 139 s on one shared H100.", "relaxations with a learned potential, and not DFT (162 atoms): 3 s on one shared H100.", "rev-vdW-DF2 relaxation of a slab in our DFT code, 4 runs (162 atoms): 449 to 1,946 s each on 16 vCPUs (AMD EPYC).", "rev-vdW-DF2 single point on a slab in our DFT code, with a search for lower electronic states, 4 runs (162 to 168 atoms): 250 to 593 s each on 16 vCPUs (AMD EPYC, Intel Xeon).", "a search for a fragment's poses with the learned potential PET-MAD (126 atoms): 472 s on 16 vCPUs (AMD EPYC).", "a search for a step's saddles with the learned potential PET-MAD, 2 runs (126 to 168 atoms): 2,398 to 5,533 s each on 16 vCPUs (AMD EPYC).", "a search for a fragment's poses among spectators with the learned potential PET-MAD (168 atoms): 1,515 s on 16 vCPUs (Intel Xeon).", "rev-vdW-DF2 search for a saddle and its ends in our DFT code, with the learned potential PET-MAD choosing the steps (168 atoms): 3,363 s on 16 vCPUs (AMD EPYC).", "r²SCAN+rVV10 single point on a slab in our DFT code, with a search for lower electronic states, 2 runs (162 to 168 atoms): 286 to 409 s each on 16 vCPUs (AMD EPYC, Intel Xeon).", "optB88-vdW single point on a slab in our DFT code, with a search for lower electronic states, 2 runs (162 to 168 atoms): 84 to 106 s each on 16 vCPUs (AMD EPYC).", "RPBE single point on a slab in our DFT code, with a search for lower electronic states, 2 runs (162 to 168 atoms): 83 to 128 s each on 16 vCPUs (AMD EPYC, Intel Xeon).", "rev-vdW-DF2 force constants of an adsorbate by finite differences in our DFT code (168 atoms): 6,391 s on 16 vCPUs (Intel Xeon)."]}